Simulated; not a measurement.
{"formula": "RbCuZrSe3", "space_group": "Cmcm", "property": "relaxed structure and ground state", "method": {"name": "r²SCAN+D3", "program": "dft", "in_general": "The crystal is relaxed with density functional theory in a plane-wave PAW code, using r²SCAN+D3, with spin. That is r²SCAN, a meta-GGA functional, with the D3(BJ) correction for dispersion forces. DFT starts from a learned potential's guess (PET-MAD or PET-OMat) where that lies near the starting structure, and from the starting structure too where the guess goes far. A few collinear magnetic orders are tried wherever a moment survives, and the relaxation keeps the starting symmetry unless such an order lowers it. All this is at 0 K, for perfectly ordered crystals, without zero-point energy, spin–orbit coupling or a Hubbard U. D3 adds an attraction between pairs of atoms, whose strength goes by their elements and their numbers of neighbours. It is used with Becke–Johnson damping and without its three-body term. D4 has one, but its pair terms differ too, since they depend on charges and have other fitted numbers. In the binding between layers, chains or molecules, that difference outweighed the triples in about half of 38 crystals that we compared. For some elements the pairs' strength can change abruptly with the number of neighbours, which put steps of up to 75 meV per atom in the energies of their measured crystals as we scaled the cells. Such steps turned up with Cr, Mn, Fe, Co, Ni, Ge, Mo, Tc, Ru, Pd, In, Sn, W, Re, Tl and Pb, though seldom with some of them."}, "structure": {"cell": {"a": 3.886, "b": 15.052, "c": 10.175}, "sites": [["Rb", "4c", 0, 0.2541, 0.25], ["Cu", "4c", 0, 0.5346, 0.25], ["Zr", "4a", 0, 0, 0], ["Se", "4c", 0, 0.9372, 0.25], ["Se", "8f", 0, 0.3791, 0.5519]], "relaxed_in": "r²SCAN+D3", "starting_structure": "a calculated one from the Alexandria database", "before_relaxation": {"space_group": "Cmcm", "cell": {"a": 3.933, "b": 15.591, "c": 10.269}, "sites": [["Rb", "4c", 0, 0.2526, 0.25], ["Cu", "4c", 0, 0.5312, 0.25], ["Zr", "4a", 0, 0, 0], ["Se", "4c", 0, 0.9361, 0.25], ["Se", "8f", 0, 0.3829, 0.5531]]}}, "values": {"volume_Å3_per_atom": 24.8, "density_g_per_cm3": 5.33, "formation_energy_eV_per_atom": -1.327, "band_gap_eV": 0.49, "least_direct_gap_eV": 0.49, "magnetic_order": "none"}, "notes_on_the_results": {"notes": ["Relaxed RbCuZrSe₃: space group Cmcm, 12 atoms in the primitive cell, 24.80 Å³ per atom, 5.33 g/cm³", "Neighbours: Rb has 8 Se (2 at 3.37, 4 at 3.44 and 2 at 3.60 Å). Cu has 4 Se (2 at 2.40 and 2 at 2.43 Å) and 4 Zr at 3.24 Å [CuSe₄ tetrahedron, angles 106 to 114°]. Zr has 6 Se at 2.71 Å and 4 Cu at 3.24 Å [ZrSe₆ octahedron]. Se1 has 2 Cu at 2.43 Å (106° apart), 2 Zr at 2.71 Å and 2 Rb at 3.37 Å. Se2 has 1 Cu at 2.40 Å, 2 Zr at 2.71 Å and 3 Rb (2 at 3.44 and 1 at 3.60 Å). The shortest Rb–Cu distance is 3.83 Å, Rb–Rb 3.89 Å, Cu–Cu 3.89 Å and Zr–Zr 3.89 Å.", "Formation energy: −1.327 eV per atom, from bcc Rb (space group Im-3m), fcc Cu (space group Fm-3m), ω-Zr (space group P6/mmm; r²SCAN+D3 puts this form 16 meV per atom lower than hcp Zr) and trigonal Se (space group P3_121).", "Magnetism: no moments survive from a start with parallel spins.", "Band gap (r²SCAN+D3): 0.49 eV, direct, at Γ."]}, "run_times": {"this_calculation": ["The learned potential PET-MAD, first guess at the structure, which DFT may not use (12 atoms): 10 s on 4 vCPUs (Intel Xeon).", "r²SCAN+D3 single point, 3 runs (12 atoms): from 20 s (144 k-points) to 28 s (160 k-points) on 4 vCPUs (Intel Xeon), summing to 73 s.", "r²SCAN+D3 relaxation (12 atoms, 81 k-points, 6 steps): 17 s on 16 vCPUs (Intel Xeon).", "r²SCAN+D3 single point with band energies (12 atoms, 80 k-points, bands at 99 k-points): 9 s on 16 vCPUs (AMD EPYC).", "r²SCAN+D3 single point with band energies (12 atoms, 80 k-points, bands at 8 k-points): 14 s on 4 vCPUs (Intel Xeon).", "s-dftd3, D3 dispersion energies at several volumes (12 atoms): 1 s on 4 vCPUs (Intel Xeon).", "Together these used 13 vCPU-minutes."]}}